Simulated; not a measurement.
{"formula": "Ra4AcMn3O12", "space_group": "R-3m", "property": "magnetic ground state among collinear orders", "method": {"name": "r²SCAN+U (U = 1.7 eV on Mn)", "program": "dft", "known_error": "On oxides and halides with a U in our tests, it told rightly whether a magnet has a net moment or is an antiferromagnet in 158 of 184, missed measured ordered moments by 0.3 μB on average, and gave an order to 10 of 11 that really have none."}, "notes": ["The moments are spins alone, and a site's is that within a sphere whose radius is about 0.4 of its atom's shortest bond.", "A label such as Mn1 counts that element's sites, in the structure's order.", "The values with spin–orbit coupling rest on a further run, with no atom moved and the spins started along c. All the others leave it out.", "The polarisation is averaged over about 0.1 eV.", "Moments that are too large can reverse the polarisation's sign, as they do in iron.", "Nearly all the compounds of Ra from which the hull is built are copies of like elements' compounds, so a missing competing phase is likelier than usual."], "caution": "Some of these results are doubtful; see the notes after them.", "values": {"magnetic_order": "ferromagnetic", "kind_of_order_is_decided_in_this_method": true, "net_moment_μB_per_formula_unit": 8.01, "magnetisation_T": 0.3, "site_moments_μB": {"Mn1": 2.54, "Mn2": 2.45, "O1": -0.06, "O2": -0.05}, "spin_polarisation_at_fermi_level_percent": 91, "with_spin_orbit": {"sizes_of_spin_moments_μB": {"Mn": 2.49}, "net_spin_moment_μB_per_formula_unit": 8.02}, "without_it_on_the_same_k_points": {"sizes_of_spin_moments_μB": {"Mn": 2.48}, "net_spin_moment_μB_per_formula_unit": 8.01}, "list_of_orders": [{"order": "parallel spins", "energy_meV_per_magnetic_atom": 0}, {"order": "spins opposed in none of the Mn1–Mn2 pairs at 2.58 Å, 2/3 of the Mn1–Mn1 pairs at 5.96 Å and 2/3 of the Mn2–Mn2 pairs at 5.98 Å", "energy_meV_per_magnetic_atom": 6.8}, {"order": "spins opposed in all of the Mn1–Mn2 pairs at 2.58 Å, none of the Mn1–Mn1 pairs at 5.96 Å and none of the Mn2–Mn2 pairs at 5.98 Å", "energy_meV_per_magnetic_atom": 10.0}]}, "structure": {"cell": {"a": 5.96, "c": 30.156}, "sites": [["Ra", "6c", 0, 0, 0.2255], ["Ra", "6c", 0, 0, 0.3683], ["Mn", "3a", 0, 0, 0], ["Mn", "6c", 0, 0, 0.0855], ["Ac", "3b", 0, 0, 0.5], ["O", "18h", 0.1426, 0.8574, 0.9601], ["O", "18h", 0.1523, 0.8477, 0.116]], "relaxed_in": "r²SCAN+U (U = 1.7 eV on Mn)", "starting_structure": "a guess, made by putting other elements into another crystal's structure, with its cell estimated from like compounds, by learned potentials and a fit to DFT's volumes"}, "ground_state": {"method": "r²SCAN+U", "program": "dft", "energy_above_hull_meV_per_atom": 39}, "notes_on_the_results": {"notes": ["By their coarse meshes of k-points, the list's energies can be several meV off.", "This is the lowest state found from 22 collinear starts. The list's distances and energies, per Mn, are from rougher runs with fewer k-points, on the structure relaxed from parallel spins. With the two compared states relaxed and with the full k-points, the best other state lies 6.0 meV per Mn higher. The list leaves out further states, from +10.6 up.", "The electrons with a U may settle in several states, and this is the lowest that a search found in this cell.", "The ground state's Fermi level lies about 0.2 eV below a gap of about 2.7 eV, with 1 hole between them for every 20 atoms. A functional without exact exchange, or a high symmetry, can spread out a carrier that the real crystal traps. The minority spin has a gap of 2.94 eV, with the Fermi level within 0.05 eV of its lower edge.", "The crystal comes out as a metal with its U, which suits insulators: a U favours moments, and an order of charges or orbitals that would open a gap can be missed."]}}